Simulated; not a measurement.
{"formula": "KHBr3", "space_group": "P2_1/c", "property": "refractive index and optical absorption", "method": {"name": "r²SCAN+rVV10 by independent particles, moved to HSE06's gap, without excitons, local fields, phonons or spin–orbit coupling", "program": "dft"}, "notes": ["Coordinates of k are in the reciprocal axes of the conventional cell."], "caution": "Some of these results are doubtful; see the notes after them.", "structure": {"cell": {"a": 8.562, "b": 6.327, "c": 11.477, "beta": 110.44}, "sites": [["K", "4e", 0.2382, 0.2033, 0.33], ["H", "4e", 0.2898, 0.5551, 0.1222], ["Br", "4e", 0.1325, 0.7243, 0.6054], ["Br", "4e", 0.1474, 0.7143, 0.3597], ["Br", "4e", 0.4192, 0.1239, 0.636]], "relaxed_in": "r²SCAN+rVV10", "starting_structure": "a calculated one from the Alexandria database"}, "values": {"refractive_index_at_589_nm": null, "onset_of_direct_absorption_at_1_per_μm_eV": null}, "ground_state": {"method": "r²SCAN+rVV10", "program": "dft", "energy_above_hull_meV_per_atom": 64, "magnetic_order": "none"}, "notes_on_the_results": {"notes": ["The unshifted direct gap is under 0.15 eV. The dipoles grow as one over that gap, and a shift doesn't shrink them, so the absorption near the edge can be far too high. So none of the figures in these notes is given as a value.", "Optical spectrum by independent particles, in the DFT code with r²SCAN+rVV10, without excitons, local fields, phonons or spin–orbit coupling. Every transition is moved up by 0.04 eV, which makes the least direct gap 0.09 eV, as in HSE06. That is also its band gap.", "The transition across r²SCAN+rVV10's least direct gap, at the zone-boundary point k = (0, 0.5, 0.5), is allowed: its Kane energy 2|p|²/m is 5.61 eV, as a mean over polarisations. Both ends of the gap are degenerate there, and the Kane energy is for one state at one end, summed over those at the other. If their numbers differ, that one state is at the end with fewer.", "Averaged over polarisations, absorption reaches 1 per μm (10⁴ cm⁻¹) at 0.09 eV, which is at the band gap of 0.09 eV, and 10 per μm at 0.09 eV. At 589 nm (2.10 eV) it is 44 per μm.", "Some polarisation reaches 1 per μm at 0.09 eV, and each has done so by 4.67 eV. But they don't all reach it at once until 5.36 eV, so no spread is given.", "Up to 7 eV, the mean ε₂, smoothed by 0.1 eV, has peaks of 0.13 at 2.9 eV and 4.1 at 6.6 eV.", "With the ions held, the mean permittivity is 13841.32 in the static limit, for a long-wave index of 117.65 and a birefringence of 201.749. At 589 nm the mean refractive index is 0.03 (0.03 along c, 1.78 perpendicular to the bc plane and 1.80 along b), with a birefringence of 1.769. That photon's energy lies above the direct gap, so the index there is the real part of a complex one, and can change fast with the wavelength. The mean index rises by 0.0189 from 656 to 486 nm, for an Abbe number of -51.4, which doesn't count, since the crystal absorbs at or near those wavelengths.", "Sunlight (AM1.5G) offers 69.0 mA/cm² above the band gap of 0.09 eV, of which a film 500 nm thick on a mirror, with no reflection at its front, absorbs 68.8. With only the radiative loss of a perfect absorber with that gap, the film's efficiency would be 0.2%.", "The remaining notes are on the crystal's structure and ground state.", "In r²SCAN+rVV10, a gap as narrow as this crystal's is often half the real one, or less."], "on_the_method": {"known_error": "Our tests don't cover a spectrum that fails its checks."}}, "run_times": {"this_property": ["HSE06 single point with band energies, 8 runs (20 atoms, 24 k-points): from 23 s (bands at 6 k-points) to 40 s (bands at 3 k-points) on 32 vCPUs (Intel Xeon), summing to 4.2 min.", "r²SCAN+rVV10 single point with independent-particle optics (20 atoms, 100 k-points, 50-point k-mesh for the optics, 165 bands, k·p interpolation between the k-points): 70 s on 16 vCPUs (Intel Xeon).", "r²SCAN+rVV10 single point with independent-particle optics (20 atoms, 100 k-points, 1 k-point for the optics, 26 empty bands): 27 s on 16 vCPUs (Intel Xeon).", "Together these used 2.7 vCPU-hours."]}}